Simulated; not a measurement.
{"formula": "Sb4SiTe7", "space_group": "P-3m1", "property": "pair of antisites", "of": {"defect": "Sb and Si on each other's sites", "charge": 0}, "method": {"name": "r²SCAN+rVV10 supercell, relaxed in a fixed cell", "program": "dft", "known_error": "It wasn't checked against measurement; in our tests larger cells changed it by up to 0.52 eV, and may change it by more where the two atoms aren't neighbours or leave their sites."}, "notes": ["Two nearby atoms of unlike elements, from among Sb, Si and Te, were exchanged in a supercell of 84 atoms that repeats every 11.2 Å, and all atoms were relaxed in the fixed cell.", "Only the neutral defect was calculated, though in a crystal with a gap a charged one may cost less.", "An element's sites are numbered in the order in which the structure lists them.", "The values leave out spin–orbit coupling.", "The remaining notes are on the crystal's structure and ground state.", "Without spin–orbit coupling, a narrow gap in r²SCAN+rVV10 of a compound of Sb, Te, Hg or Tl can be too wide as well as too narrow.", "With spin–orbit coupling a gap in r²SCAN+rVV10 is usually too narrow, so it needn't be nearer the real one than the gap without."], "values": {"energy_to_exchange_two_nearby_atoms_eV": 0.08}, "structure": {"cell": {"a": 4.247, "c": 24.018}, "sites": [["Sb", "2d", "1/3", "2/3", 0.1505], ["Sb", "2d", "1/3", "2/3", 0.417], ["Si", "1a", 0, 0, 0], ["Te", "1b", 0, 0, 0.5], ["Te", "2c", 0, 0, 0.222], ["Te", "2d", "1/3", "2/3", 0.6544], ["Te", "2d", "1/3", "2/3", 0.9339]], "relaxed_in": "r²SCAN+rVV10", "starting_structure": "a calculated one from the Alexandria database"}, "ground_state": {"method": "r²SCAN+rVV10", "program": "dft", "energy_above_hull_meV_per_atom": 62, "magnetic_order": "none"}, "notes_on_the_results": {"notes": ["The cheapest pair is Sb1–Si (4.37 Å), whose exchange takes 0.08 eV.", "The mean distance to the atoms that were nearest to each site goes from 3.09 to 2.99 Å with Si on Sb1's site (6 Te, which end at 2.74 to 3.23 Å) and from 2.92 to 3.04 Å with Sb on Si's site (6 Te).", "The crystal's gap in r²SCAN+rVV10 is 0.24 eV, and the swap leaves no level deep in it, and no free electrons or holes.", "A learned potential (PET-OMat) gave DFT its first guesses, and found no other low minimum by pushing the atoms around this pair, leaving aside any in which it goes back. Also relaxed: Sb1–Te2 (2.99 Å), 0.79 eV higher; Si–Te4 (2.92 Å), 0.83 eV higher; Sb1–Te4 (3.18 Å), 0.90 eV higher; Sb2–Te3 (2.99 Å), 0.91 eV higher; Sb2–Te2 (5.29 Å), 1.14 eV higher. Further pairs were relaxed only with that potential, which puts Sb1–Te3 (5.29 Å), Sb2–Te1 (3.16 Å) and Si–Te2 (5.33 Å) higher, though it can misrank them."]}, "run_times": {"this_property": ["The learned potential PET-OMat, relaxations of a supercell with an antisite pair (84 atoms, 9 defect positions): 72 s on 16 vCPUs (AMD EPYC).", "r²SCAN+rVV10 relaxation in a fixed cell, 4 runs (84 atoms, 4 k-points): from 56 s (6 steps) to 2.7 min (10 steps) on 16 vCPUs, summing to 6.0 min.", "r²SCAN+rVV10 relaxation in a fixed cell, 3 runs (84 atoms, 4 k-points): from 6 s (6 steps) to 6 s (8 steps) on one H100 GPU, summing to 18 s.", "r²SCAN+rVV10 single point, 9 runs (84 atoms): from 51 s to 2.8 min (both of those: 4 k-points, spin-polarised) on 16 vCPUs, summing to 16 min.", "r²SCAN+rVV10 single point, 5 runs (84 atoms, 4 k-points, spin-polarised): 5 s each on one H100 GPU, summing to 24 s.", "r²SCAN+rVV10 single point, 2 runs (12 atoms): 21 s (28 k-points) and 77 s (168 k-points) on 4 vCPUs.", "Together these used 6.2 vCPU-hours and 42 s of an H100.", "Its runs, timed or not, include those on the perfect crystal."]}}